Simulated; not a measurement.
{"material": "amorphous As₇Sb₇Te₈₆", "family": "infrared chalcogenide glasses", "design": {"base": "Te", "second": "Sb", "second_percent": 7, "third": "As", "third_percent": 7, "fourth": null, "fourth_percent": 0}, "nominal_atomic_percent": {"As": 7.0, "Sb": 7.0, "Te": 86.0}, "method": "One cell of this glass. A learned potential (a NEP) made a melt of about 100 atoms at 1400 K. The DFT code then cooled it on r²SCAN+rVV10's own forces, from 1200 to 300 K at 14 K/ps under 0.3 GPa, at Γ, with large-core PAW datasets, a cutoff of 300 eV, a smearing of 0.15 eV, steps of 12 fs and a loose convergence of the electrons. It then relaxed the atoms and the volume at 0 K, with its usual datasets. One cell's values scatter about the glass's. The load was chosen to bring six trial glasses near their measured densities when a learned potential cooled them. So fast a quench leaves more disorder than a real glass has, and the composition may really crystallise or unmix. The DFT code calculated the cells in r²SCAN+rVV10 at Γ, without spin. A cell counts as relaxed if no force is over 0.15 eV/Å. A learned potential proposes how the ions follow a strain or a field, and directions in which it slides are pinned. That can leave one cell's modulus a fifth too high. The moduli are Voigt's averages, an upper bound. Neighbours are counted within 0.4 Å of the sum of their covalent radii but not across four-membered rings, and their means are over the atoms. The mean bond length averages each kind of bond's median. The formation energy is from the elements' crystals, in the same build and at the same cutoff but on their own k-meshes, with no correction. The electrons' responses are plain r²SCAN's. ε∞ and the Born charges are by perturbation theory, on a shifted 2×2×2 mesh. The spectrum is the DFT code's, of independent electrons on a 2×2×2 mesh, with the empty bands raised by HSE06's shift. Tauc's line is fitted where α is 100,000 to 400,000 per cm. The index is at 1550 nm, from that spectrum alone. The index leaves out the defects' absorption, below the Tauc gap or under 0.25 eV in r²SCAN. From that cut up to the foot of the range of Tauc's fit, or to 0.2 eV above the cut if that is higher, ε₂ is capped by a curve of Tauc's form, (1 − cut/E)², which is scaled to meet the spectrum there, so that ε₂ falls to zero with no step. That shape is a choice. The cut, and the share of ε₂ that the cap keeps, are the whole glass's. A nearly gapless cell's index can be a fifth from the others'. In plain r²SCAN this cell's gap is 0.67 eV at Γ, but 0.51 eV on the spectrum's mesh, so a gap at Γ overstates its band gap.", "check_against_measurements": "None of these values has been checked against measurements.", "atoms_in_the_cell": {"As": 7, "Sb": 7, "Te": 86}, "density_g_per_cm3": 5.644, "youngs_modulus_gpa": null, "mean_coordination": 2.32, "mean_bond_length_angstrom": 2.809, "formation_energy_ev_per_atom": 0.1, "static_dielectric_constant": 38.114, "refractive_index": 4.672, "tauc_gap_ev": 0.689, "bulk_modulus_gpa": null, "shear_modulus_gpa": null, "electronic_dielectric_constant": 18.293, "hse06_gap_between_levels_at_gamma_ev": 0.939, "failures": [], "structure_relaxed_by_dft": {"cubic_cell_side_angstrom": 15.374, "positions_angstrom": {"As": [[11.615, 12.148, 8.859], [1.388, 12.168, 2.157], [1.417, 2.593, 4.512], [9.504, 12.693, 1.422], [6.969, 3.881, 6.735], [0.508, 14.632, 11.337], [2.674, 5.306, 15.056]], "Sb": [[4.154, 15.137, 12.796], [12.121, 12.0, 4.781], [2.608, 1.414, 0.63], [5.88, 8.944, 8.864], [7.673, 12.79, 12.757], [7.471, 12.48, 4.47], [4.881, 5.498, 6.184]], "Te": [[12.924, 9.279, 11.551], [5.25, 1.887, 7.055], [2.496, 0.916, 10.832], [2.113, 9.63, 2.231], [9.786, 4.418, 8.307], [9.532, 13.194, 7.629], [10.219, 0.967, 0.975], [6.058, 13.941, 0.81], [3.943, 8.9, 4.523], [1.172, 7.962, 10.24], [5.44, 2.823, 9.789], [10.33, 10.486, 6.309], [1.946, 3.081, 7.043], [2.022, 14.415, 14.543], [0.917, 3.279, 14.628], [8.647, 7.465, 2.477], [1.194, 7.377, 14.413], [12.551, 6.268, 12.631], [12.182, 5.443, 9.366], [11.273, 4.099, 2.494], [10.447, 14.048, 14.7], [6.341, 7.95, 6.179], [7.57, 8.021, 13.153], [8.433, 10.052, 9.332], [10.602, 0.114, 4.031], [8.01, 15.279, 4.799], [11.008, 10.669, 1.978], [3.419, 11.967, 6.181], [9.594, 0.53, 8.63], [9.453, 9.143, 14.892], [14.251, 14.991, 2.921], [4.659, 2.351, 14.255], [3.801, 5.073, 12.689], [6.843, 13.894, 9.936], [3.692, 3.928, 2.787], [10.041, 5.459, 0.491], [4.351, 12.663, 10.656], [4.116, 5.628, 8.882], [15.249, 10.463, 12.538], [14.285, 1.572, 4.83], [7.455, 4.167, 15.299], [7.67, 3.603, 4.232], [6.232, 5.688, 2.724], [14.162, 10.034, 4.717], [14.768, 6.852, 1.275], [14.025, 6.172, 5.488], [2.676, 0.239, 4.402], [6.948, 0.921, 11.343], [13.47, 0.968, 0.561], [7.67, 11.311, 0.071], [3.31, 7.823, 12.091], [2.291, 9.727, 8.377], [9.316, 7.966, 10.915], [9.959, 6.78, 4.812], [13.404, 13.171, 7.242], [0.971, 5.774, 4.045], [5.078, 1.727, 3.891], [14.744, 4.135, 7.713], [7.903, 4.17, 12.542], [9.992, 2.448, 12.136], [13.983, 3.707, 1.181], [6.643, 6.433, 9.896], [10.281, 11.693, 12.33], [12.338, 7.779, 3.67], [14.272, 11.525, 1.327], [1.962, 7.822, 6.119], [5.305, 7.474, 0.328], [10.976, 3.463, 6.067], [14.243, 0.272, 9.531], [2.369, 14.076, 7.724], [4.774, 9.976, 1.311], [13.813, 2.491, 11.175], [12.604, 7.692, 15.032], [0.397, 4.221, 10.327], [0.579, 12.349, 4.666], [11.594, 7.89, 7.912], [6.177, 11.913, 6.945], [7.362, 1.085, 0.756], [1.085, 12.53, 9.784], [11.839, 3.664, 13.808], [5.746, 10.717, 12.232], [11.704, 0.798, 6.876], [14.055, 12.427, 14.094], [4.977, 13.108, 3.251], [11.909, 13.666, 11.073], [13.815, 9.207, 8.848]]}}, "notes_on_the_results": {"why_null": "Values of youngs_modulus_gpa, bulk_modulus_gpa and shear_modulus_gpa that aren't known to be sound are left out."}, "run_times": ["melt and quench on a learned NEP in LAMMPS, and an anneal on PET-MAD-S 1.6, of which only 4 hot melts are used here, 6 runs (100 atoms): 735 to 903 s each on 4 vCPUs (AMD EPYC, Intel Xeon).", "r²SCAN+rVV10 dynamics in the DFT code, for one of a quench's four stages, 16 runs (100 atoms): 175 to 236 s each on one H100.", "r²SCAN+rVV10 relaxation, 4 runs (100 atoms): 294 to 468 s each on 8 vCPUs (Intel Xeon).", "r²SCAN optical spectrum and HSE06 levels in the DFT code, 4 runs (100 atoms): 163 to 254 s each on 16 vCPUs (AMD EPYC, Intel Xeon).", "r²SCAN+rVV10 elastic constants in the DFT code, with the ions' moves proposed by the learned potential PET-MAD-S 1.6, 4 runs (100 atoms): 206 to 640 s each on 16 vCPUs (AMD EPYC, Intel Xeon).", "r²SCAN response to a field in the DFT code, 3 runs (100 atoms): 26 to 51 s each on one H100.", "r²SCAN+rVV10 force constants in the DFT code, along moves proposed by the learned potential PET-MAD-S 1.6, 3 runs (100 atoms): 209 to 275 s each on 16 vCPUs (AMD EPYC, Intel Xeon)."]}